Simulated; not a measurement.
{"defect": "a vacancy of O", "place": "3.6 Å into the amorphous HfO₂ from interface 3, the second interface of SiO₂ with HfO₂", "stack": "HfO₂/SiO₂ on Si(001)", "series": ["the O vacancy in a stack of HfO₂/SiO₂ on Si(001), by its depth at interface 3, the second interface of SiO₂ with HfO₂"], "model": "The clean cell has 289 atoms and is 10.9 × 10.9 Å in the plane. It repeats 16 Å of Si, 6 Å of amorphous SiO₂, 10 Å of amorphous HfO₂ and 6 Å of amorphous SiO₂, with no vacuum. The cell is a periodic stack of 16 Å of Si(001), at its own r²SCAN lattice in the plane, and 10 Å of amorphous HfO₂, of about 9.5 g/cm³, with 6 Å of amorphous SiO₂ between them on each side. The channel's two faces have 24 Si–O and 4 Si–H bonds, and 2 Si–Si between their own atoms. The film has just enough oxygen to close every shell. The learned potentials NEP89 and PET-MAD melted the film and cooled it over about 160 ps, with restraints that kept the faces' chosen bonds, the layers and a small dipole, and kept it from crystallising. It was chosen from several such quenches for a clean gap and a weak field in the channel, in r²SCAN. r²SCAN made and undid 24 defects in it, to let it settle, and relaxed its atoms and its period. A real interface has many local structures, and this is only one model.", "method": "Plane-wave PAW DFT in our DFT code, with waves that fade out about a cutoff of 510 eV and end at 561, the one k-point (¼, ¼, ¼) and 0.01 eV of Gaussian smearing. The meta-GGA r²SCAN and the screened hybrid HSE06 each relaxed all the atoms, at a fixed lattice. The learned potential PET-MAD, which knows no charge, relaxed 34 starts near this site and proposed 7 forms. Rough neutral single points, and then the relaxed states' orbitals, suggested which charges could be stable with the Fermi level between about -1.6 and 2.3 eV on HSE06's scale below. No charge past ±4 was tried, nor past ±2 in a cell that differs from the clean one only by an O atom or an added H. r²SCAN relaxed the likeliest forms, and some that were built by rule, with the charge +2, +1, 0 or −1. In each charge that it held, it also relaxed any new form among the lowest two that another learned potential found from those forms and 32 or more distortions. That search had two rounds, whose starts and forms are counted together, repeats included. The second had more and other distortions, and handed up to twice as many forms to r²SCAN. HSE06 relaxed the lowest of them and further starts, with the charge +2, +1, 0 or −1. Each charge's lowest state was then solved again, in every functional, with a free spin and a search for lower electronic states. A charge counts only if it stays at the defect. Its periodic images are removed by this study's own solution of Komsa and Pasquarello's model, with a Gaussian charge and a fitted dipole between layers of calculated permittivity, lined up at the far atoms. As a check, HSE06 relaxed each state again in a cell of twice the area, without that search. A layer's band edges are calculated apart, in the same functional on a k-mesh, and lined up by the potential at its inner atoms. They are the bulk material's, and lack a thin layer's confinement, though a monolayer's are those of the lone sheet. A crystal's have r²SCAN's shift from spin–orbit coupling, which nothing else has, and a glass's lie in the tails of its bands. No energy has vibrations or temperature.", "known_errors": "Against 10 measured levels of dangling bonds at Si and SiC under SiO₂, HSE06 was 0.58 eV off on average (28% of the gap). That failed our check, as it did no better between like cases than predicting no change. On Si its +1/0 levels were on average 0.31 eV too low (28%), and its 0/−1 levels 0.13 eV too high (12%). On SiC those of a C adatom over a second-layer C, which may not be the measured centre, were 2.01 eV too high (62%). Against 46 measured levels of main-group defects in bulk crystals, placed in the middle of such stacks' channels, HSE06 gave a value for 43, and was 0.13 eV off on average (7% of the gap). That missed our marks, but beat predicting no change between like cases. Against 24 measured levels of transition metals placed likewise, HSE06 was 0.18 eV off on average (13% of the gap). That passed our check. Against 9 measured levels in insulators, which are less surely assigned, HSE06 gave a value for 7, and was 0.54 eV off on average (8% of the insulator's calculated gap), mostly too low. That missed our marks, but beat predicting no change between like cases. Against 36 measured valence offsets at insulators, HSE06 was 0.73 eV off on average (36% of their size), mostly too low. That missed our marks, but beat predicting no change between like cases. HSE06's isotropic hyperfine couplings were a median of 22% from 9 measured ones. That missed our marks, but beat predicting no change between like cases. This stack's HSE06 barrier for holes from Si into amorphous SiO₂, as a mean over its interfaces, is 0.61 eV (14%) under the median of 4 laboratories' measurements. This stack's HSE06 barrier for holes from amorphous HfO₂ into amorphous SiO₂, as a mean over its interfaces, is 0.54 eV (53%) under the median of 2 laboratories' measurements. This stack's HSE06 barrier for electrons from the valence edge of Si into amorphous SiO₂, as a mean over its interfaces, is 0.63 eV (15%) under the median of 2 laboratories' measurements. A 4×4 k-mesh moved r²SCAN's formation energies of seven defects by up to 0.03 eV (about 1%) in a stack on Si that is 12 Å wide, and a Si vacancy's by 0.18 eV (about 5%) in one of 11 Å. The search for forms had one round unless the method says two, and it can miss a lower one, above all in a glass. After one round, a harder search put some charge over 0.1 eV lower in r²SCAN in 18 of 70 random defects, by 0.55 eV on average (19% of those formation energies) and up to 1.3. After two, a third round did so in 8 of 50 others, by 0.47 eV on average (23% of those formation energies) and up to 1.0. A state with fewer than two unpaired electrons had our DFT code's light search for lower electronic states, and its standard one lowered none of 180 such states. In 139 defects, VASP's r²SCAN levels on the same structures differed by 0.02 eV on average (0.8% of the first layer's HSE06 gap).", "notes": ["In HSE06's charge +2 the atoms that have moved or rebonded reach nearly or right across the cell, so that form may need its own periodic images. A cell of twice the area gave no check of it.", "No vacancy was annealed. An ionic glass can close up around an ionised one, so charge +2 may reach lower forms, which would raise its levels. In two bulk cells of amorphous IGZO, anneals gained 0.5 to 0.9 eV, though much of that may have been the glass's own ageing.", "The defect may have further levels in its own layer's wider gap, since a charge whose orbital lies in the bands of Si can't be kept on it here."], "conventions": "Edges, levels and orbitals count from each functional's own valence edge of Si, where that layer comes nearest to the defect. A formation energy has the Fermi level there, and exchanges atoms with O₂ molecules. Atoms keep their numbers in the clean stack. The near atoms' places count from the defect's centre, with z across the layers. Each is at its periodic image nearest that, so a bond may cross the cell's edge. An IAO charge is an atom's charge in our DFT code's intrinsic atomic orbitals. A distortion includes any shift of whole layers against each other, which so small a cell can exaggerate.", "the_site_in_the_clean_stack_in_HSE06": {"atoms": [{"atom": "O247", "bonds_angstrom": ["Hf 1.968", "Hf 2.071", "Hf 2.275"], "bond_angles_degrees": [93.4, 102.7, 130.8], "iao_charge": -0.74}], "distances_between_its_neighbours_angstrom": [3.09, 3.4, 3.67]}, "band_edges_eV": {"HSE06": {"Si": {"valence": 0.0, "conduction": 1.13}, "amorphous HfO₂": {"valence": -3.22, "conduction": 2.33}, "amorphous SiO₂": {"valence": -3.86, "conduction": 3.62}}, "HISS": {"Si": {"valence": 0.0, "conduction": 1.41}, "amorphous HfO₂": {"valence": -3.64, "conduction": 2.71}, "amorphous SiO₂": {"valence": -4.38, "conduction": 4.17}}, "TASK": {"Si": {"valence": 0.0, "conduction": 1.0}, "amorphous HfO₂": {"valence": -2.97, "conduction": 2.35}, "amorphous SiO₂": {"valence": -3.63, "conduction": 4.87}}, "r²SCAN": {"Si": {"valence": 0.0, "conduction": 0.76}, "amorphous HfO₂": {"valence": -2.71, "conduction": 1.73}, "amorphous SiO₂": {"valence": -3.27, "conduction": 3.09}}, "G₀W₀ from HSE06, in the bulk crystal, on HSE06's scale, with no like correction to the defect's levels": {"known_error": "G₀W₀'s edges aren't shown to be better than the hybrids'. It has no vertex terms or vibrations, its gap of Si is 1.41 eV, or 26% over the 1.12 measured at room temperature, and a start from r²SCAN made seven crystals' gaps 6 to 15% narrower.", "Si": {"conduction": 0.86}}}, "lowest held charges as the Fermi level rises through the gap of Si": {"HISS": ["+2", "0"], "TASK": ["+2", "0"], "r²SCAN": ["+2", "+1", "0"]}, "charge_transition_levels": [{"charges": "+2/+1", "against Si": {"in the gap": ["HSE06", "HISS", "TASK", "r²SCAN"]}, "in_HSE06": {"both_charges_can_be_the_lowest": false, "mass_weighted_distortion_angstrom_root_u": 19.2, "note": "The two charges differ in their bonds, so the distortion and any relaxation energy include that rebonding, which may have a barrier.", "from the edges of Si, eV": {"under_conduction": 0.51}, "from the edges of amorphous HfO₂, eV": {"over_valence": 3.84, "under_conduction": 1.72}, "from the edges of amorphous SiO₂, eV": {"over_valence": 4.47, "under_conduction": 3.0}}}, {"charges": "+2/0", "against Si": {"in the gap": ["HSE06", "HISS", "TASK", "r²SCAN"]}, "in_HSE06": {"both_charges_can_be_the_lowest": true, "mass_weighted_distortion_angstrom_root_u": 20.2, "note": "The two charges differ in their bonds, so the distortion and any relaxation energy include that rebonding, which may have a barrier.", "from the edges of Si, eV": {"under_conduction": 0.56}, "from the edges of amorphous HfO₂, eV": {"over_valence": 3.79, "under_conduction": 1.76}, "from the edges of amorphous SiO₂, eV": {"over_valence": 4.42, "under_conduction": 3.05}}}, {"charges": "+1/0", "eV": {"HISS": 0.69, "TASK": 0.41, "r²SCAN": 0.33}, "against Si": {"in the gap": ["HSE06", "HISS", "TASK", "r²SCAN"]}, "in_HSE06": {"both_charges_can_be_the_lowest": false, "mass_weighted_distortion_angstrom_root_u": 4.3, "from the edges of amorphous HfO₂, eV": {"over_valence": 3.74, "under_conduction": 1.81}, "from the edges of amorphous SiO₂, eV": {"over_valence": 4.38, "under_conduction": 3.1}, "at the fixed atoms of charge +1": {"vertical_level_eV": 1.39}, "eV in a cell of twice the area": 0.49}}], "U = E(q+1) + E(q−1) − 2E(q), in eV, by q": {"+1": {"HSE06": -0.09, "HISS": -0.02, "r²SCAN": 0.02}}, "charge_states": [{"charge": "+2", "formation_energy_eV": {"HSE06": 5.18, "HISS": 5.29, "r²SCAN": 5.93}, "in_HSE06": {"net_spin_moment_mu_B": 0, "atoms": [{"atom": "Hf150", "bonds_angstrom": {"O261": 2.01, "O246": 2.053, "O248": 2.061, "O124": 2.129, "O218": 2.298, "O178": 2.299}, "iao_charge": 1.64, "iao_charge_in_the_clean_stack": 1.61}, {"atom": "Hf168", "bonds_angstrom": {"O165": 2.029, "O142": 2.03, "O146": 2.038, "O229": 2.145, "O196": 2.206, "O288": 2.241}, "iao_charge": 1.56, "iao_charge_in_the_clean_stack": 1.56}, {"atom": "Hf123", "bonds_angstrom": {"O142": 1.91, "O265": 2.031, "O261": 2.04, "O218": 2.049, "O270": 2.131}, "iao_charge": 1.53, "iao_charge_in_the_clean_stack": 1.61}, {"atom": "O193", "bonds_angstrom": {"Hf174": 1.972, "Hf204": 2.091, "Hf283": 2.451}, "bond_angles_degrees": [104.2, 111.0, 132.5], "iao_charge": -0.79, "iao_charge_in_the_clean_stack": -0.78}, {"atom": "O142", "bonds_angstrom": {"Hf123": 1.91, "Hf168": 2.03}, "bond_angles_degrees": [144.9], "iao_charge": -0.75, "iao_charge_in_the_clean_stack": -0.79}, {"atom": "Hf255", "bonds_angstrom": {"O238": 1.991, "O225": 2.029, "O130": 2.054, "O277": 2.056, "O200": 2.175, "O196": 2.232}, "iao_charge": 1.55, "iao_charge_in_the_clean_stack": 1.53}, {"atom": "O212", "bonds_angstrom": {"Hf268": 2.037, "Hf287": 2.112, "Hf176": 2.137}, "bond_angles_degrees": [99.9, 111.1, 148.7], "iao_charge": -0.78, "iao_charge_in_the_clean_stack": -0.78}, {"atom": "Hf283", "bonds_angstrom": {"O128": 2.009, "O149": 2.034, "O273": 2.06, "O227": 2.108, "O279": 2.109, "O193": 2.451}, "iao_charge": 1.58, "iao_charge_in_the_clean_stack": 1.56}], "distances_across_the_defect_angstrom": {"Hf150–Hf123": 3.33, "Hf168–Hf123": 3.76, "Hf150–Hf168": 4.42}, "new_bonds_angstrom": {"O124–Hf150": 2.13, "Hf126–O207": 2.51, "O193–Hf283": 2.45}, "broken_bonds_angstrom": {"Hf123–O193": 3.77, "O142–Hf255": 3.36, "O212–Hf283": 2.94, "Hf239–O273": 2.9}, "largest_move_of_a_host_atom_angstrom": {"within 5 Å": 1.11, "beyond": 0.42}, "localised_orbitals": [{"eV": 2.3, "spin": "both", "filling": 0.0, "share_on_the_near_atoms": 0.36, "largest_shares": {"Hf150": 0.15, "Hf274": 0.06, "Hf168": 0.04, "Hf144": 0.03}}, {"eV": 2.41, "spin": "both", "filling": 0.0, "share_on_the_near_atoms": 0.41, "largest_shares": {"Hf150": 0.12, "Hf168": 0.11, "Hf136": 0.06, "Hf148": 0.05}}], "included_correction_for_periodic_images_eV": -0.73, "near_atoms_angstrom": {"O142": [-0.87, 0.36, -1.31], "Hf168": [-1.57, -1.38, -0.53], "O261": [1.81, 1.36, -0.03], "Hf123": [1.35, -1.75], "O146": [-2.44, 0.87], "Hf150": [2.68, -0.43, 0.25], "O240": [-0.74, 2.13, 1.6], "O229": [-0.01, -2.35, -1.63], "O218": [2.1, -0.14, -1.95], "O288": [-2.86, 0.22, 0.37], "O178": [1.8, -1.45, 2.12], "Hf204": [-2.46, 2.23, 0.78], "O246": [2.46, -2.35, -0.43], "Hf122": [0.87, -3.63, -0.15], "O280": [-0.86, -1.2, 3.51], "O248": [3.44, 0.78, 1.74], "O270": [3.48, -1.75], "O165": [-3.16, -2.45, 0.14], "O265": [0.75, 1.14, -3.77], "O196": [-2.44, -2.08, -2.44], "O193": [-2.46, 3.26, -1.04], "Hf287": [3.71, 2.36], "O124": [4.5, 0.37, -0.5], "O238": [-4.29, -0.06, -1.97], "Hf255": [-3.2, -0.34, -3.62], "O212": [3.76, 2.63, -1.56], "O130": [-1.58, -1.19, -4.54], "O277": [-2.17, 1.32, -4.25], "Hf174": [-1.19, 4.53, -1.86], "Hf268": [2.56, 4.27, -1.73], "Hf176": [4.86, 1.06, -2.51], "O128": [-4.63, 2.58, -2.62], "O279": [-3.38, -5.02, -1.12], "O227": [-5.2, 3.3], "Hf283": [-4.67, 4.24, -1.49], "O225": [-4.2, -1.69, -4.76], "O200": [-4.71, 0.94, -4.53], "O149": [4.48, 5.28, -1.59], "O273": [-3.97, 4.9, -3.32]}}}, {"charge": "+1", "formation_energy_eV": {"HSE06": 5.79, "HISS": 6.0, "r²SCAN": 6.24}, "in_HSE06": {"net_spin_moment_mu_B": 1, "atoms": [{"atom": "Hf150", "bonds_angstrom": {"O248": 2.027, "O246": 2.034, "O261": 2.129, "O218": 2.161, "O178": 2.294}, "iao_charge": 1.41, "iao_charge_in_the_clean_stack": 1.61}, {"atom": "Hf168", "bonds_angstrom": {"O165": 2.041, "O142": 2.084, "O229": 2.102, "O288": 2.162, "O146": 2.173, "O196": 2.207}, "iao_charge": 1.45, "iao_charge_in_the_clean_stack": 1.56}, {"atom": "Hf123", "bonds_angstrom": {"O265": 2.014, "O142": 2.073, "O261": 2.106, "O218": 2.154, "O270": 2.178, "O193": 2.308}, "iao_charge": 1.52, "iao_charge_in_the_clean_stack": 1.61}], "distances_across_the_defect_angstrom": {"Hf150–Hf123": 3.24, "Hf168–Hf123": 3.61, "Hf150–Hf168": 3.78}, "largest_move_of_a_host_atom_angstrom": {"within 5 Å": 0.26, "beyond": 0.11}, "hirshfeld_spins": {"Hf150": 0.43, "Hf123": 0.12}, "hyperfine_couplings_MHz": [{"atom": "Hf150", "isotope": "Hf-177", "isotropic": 435.8, "principal_values": [426.3, 426.9, 454.2]}, {"atom": "Hf168", "isotope": "Hf-177", "isotropic": 69.7, "principal_values": [60.6, 62.4, 86.1]}, {"atom": "Hf123", "isotope": "Hf-177", "isotropic": 14.8, "principal_values": [11.1, 12.0, 21.4]}, {"atom": "O146", "isotope": "O-17", "isotropic": -9.7, "principal_values": [-15.2, -7.0, -7.0]}], "localised_orbitals": [{"eV": -0.92, "spin": "up", "filling": 1.0, "share_on_the_near_atoms": 0.92, "largest_shares": {"Hf150": 0.38, "Hf168": 0.16, "Hf123": 0.07}}, {"eV": 1.23, "spin": "down", "filling": 0.0, "share_on_the_near_atoms": 0.88, "largest_shares": {"Hf168": 0.17, "Hf123": 0.11, "O142": 0.05}}, {"eV": 2.12, "spin": "up", "filling": 0.0, "largest_shares": {"Hf150": 0.23, "Hf123": 0.1, "Hf168": 0.04, "O261": 0.04}}], "included_correction_for_periodic_images_eV": -0.15, "near_atoms_angstrom": {"Hf150": [1.94, -0.34, 0.26], "Hf168": [-1.59, -1.37, -0.65], "Hf123": [0.27, 1.49, -1.84], "O142": [-1.27, 0.12, -2.06], "O261": [1.77, 1.69, -0.37], "O218": [1.67, -0.15, -1.88], "O240": [-0.66, 1.9, 1.8], "O288": [-2.75, 0.17], "O229": [-0.02, -2.4, -1.61], "O146": [-0.73, -2.67, 0.87], "O178": [1.49, -1.49, 2.19], "O193": [-1.51, 2.68, -0.97], "Hf204": [-2.27, 2.14, 0.84], "O246": [2.38, -2.24, -0.34], "O248": [3.08, 1.56], "Hf122": [0.86, -3.65, -0.13], "O280": [-0.96, -1.27, 3.56], "O165": [-3.14, -2.58, -0.1], "O265": [0.72, 1.29, -3.79], "O196": [-2.41, -2.13, -2.55], "O270": [0.6, 3.63, -2.04]}}, "change of HSE06's formation energy in a cell of twice the area, eV": 0.03}, {"charge": "0", "formation_energy_eV": {"HSE06": 6.31, "HISS": 6.69, "r²SCAN": 6.57}, "in_HSE06": {"net_spin_moment_mu_B": 0, "atoms": [{"atom": "Hf150", "bonds_angstrom": {"O246": 2.056, "O248": 2.092, "O218": 2.107, "O261": 2.148, "O178": 2.399, "Hf168": 3.551}, "iao_charge": 1.27, "iao_charge_in_the_clean_stack": 1.61}, {"atom": "Hf168", "bonds_angstrom": {"O142": 2.053, "O229": 2.112, "O165": 2.116, "O288": 2.153, "O146": 2.23, "O196": 2.39, "Hf150": 3.551}, "iao_charge": 1.35, "iao_charge_in_the_clean_stack": 1.56}, {"atom": "Hf123", "bonds_angstrom": {"O265": 2.051, "O142": 2.095, "O261": 2.101, "O218": 2.188, "O270": 2.22, "O193": 2.281}, "iao_charge": 1.42, "iao_charge_in_the_clean_stack": 1.61}], "distances_across_the_defect_angstrom": {"Hf150–Hf123": 3.11, "Hf168–Hf123": 3.42, "Hf150–Hf168": 3.55}, "largest_move_of_a_host_atom_angstrom": {"within 5 Å": 0.11, "beyond": 0.04}, "localised_orbitals": [{"eV": -0.16, "spin": "both", "filling": 1.0, "share_on_the_near_atoms": 0.91, "largest_shares": {"Hf123": 0.12}}, {"eV": 2.22, "spin": "both", "filling": 0.0, "largest_shares": {"Hf150": 0.14, "Hf168": 0.11, "Hf123": 0.09, "Hf274": 0.05}}], "included_correction_for_periodic_images_eV": 0.0, "near_atoms_angstrom": {"Hf150": [1.86, 0.18], "Hf168": [-1.47, -1.24], "Hf123": [0.25, 1.47, -1.8], "O142": [-1.31, 0.11, -2.17], "O218": [1.7, -0.17, -1.92], "O261": [1.86, 1.73, -0.48], "O288": [-2.75, 0.22], "O240": [-0.62, 2.0, 1.83], "O229": [-0.04, -2.42, -1.63], "O146": [-0.72, -2.69, 0.88], "O178": [1.5, -1.53, 2.22], "Hf204": [-2.22, 2.16, 0.84], "O193": [-1.51, 2.67, -0.99], "O246": [2.36, -2.24, -0.35], "O248": [2.99, 0.76, 1.57], "Hf122": [0.86, -3.65, -0.15], "O280": [-0.95, -1.26, 3.56], "O165": [-3.1, -2.48, -0.07], "O265": [1.28, -3.79], "O196": [-2.43, -2.15, -2.62], "O270": [0.59, 3.65, -2.03]}}, "change of HSE06's formation energy in a cell of twice the area, eV": 0.0}], "to_add_to_HSE06's_formation_energies_eV": {"with O from amorphous HfO₂ that is in equilibrium with the element Hf": -5.2, "with O from amorphous SiO₂ that is in equilibrium with the element Si": -4.29}, "charges_tried_and_not_held": {"HSE06": {"−1": "an electron lay in the stack's own empty states, wholly or in part"}, "r²SCAN": {"−1": "an electron lay in the stack's own empty states, wholly or in part"}}, "agreement_of_the_functionals": {"formation_energies_of_one_sign": "3 of 3"}, "run_times": ["r²SCAN relaxation in our DFT code, 12 runs (288 to 289 atoms): 156 to 939 s each on 16 vCPUs (AMD EPYC, Intel Xeon).", "search of the defect's forms with the learned potential PET-MAD, 2 runs (288 atoms): 182 to 270 s each on 16 vCPUs (Intel Xeon).", "r²SCAN single point with a search for lower states in our DFT code, 3 runs (288 to 289 atoms): 184 to 545 s each on 32 vCPUs (AMD EPYC, Intel Xeon).", "r²SCAN rough single points on the proposed forms in our DFT code, 2 runs (288 atoms): 341 to 466 s each on 16 vCPUs (AMD EPYC 9755, Intel Xeon).", "relaxations with a learned potential, and not DFT, 5 runs (288 atoms): 7 to 15 s each on one shared H100.", "r²SCAN single point with a search for lower states in our DFT code (288 atoms): 22 s on one H100.", "r²SCAN relaxation in our DFT code, 3 runs (288 atoms): 25 to 35 s each on one H100.", "HSE06 relaxation in our DFT code, 4 runs (288 to 289 atoms): 434 to 952 s each on 32 vCPUs (AMD EPYC).", "HSE06 single point with a search for lower states in our DFT code, 5 runs (288 to 289 atoms): 72 to 248 s each on one H100.", "HSE06 relaxation in our DFT code, 4 runs (288 to 577 atoms): 71 to 153 s each on one H100.", "HISS single point with a search for lower states in our DFT code, 3 runs (288 atoms): 87 to 107 s each on one H100.", "HISS single point with a search for lower states in our DFT code (289 atoms): 100 s on one H200.", "TASK single point with a search for lower states in our DFT code, 4 runs (288 to 289 atoms): 215 to 581 s each on 32 vCPUs (AMD EPYC, Intel Xeon).", "HSE06 relaxation in our DFT code (578 atoms): 81 s on one H200."]}